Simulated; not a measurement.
{"material": "amorphous Y₀.₇Hf₀.₃O₁.₆₅ on 4H-SiC", "family": "amorphous insulators on GaN and silicon carbide", "design": {"channel": "4H-SiC", "host": "Y", "guest": "Hf", "share": 0.3, "nitrogen": 0}, "what": "one periodic stack of amorphous Y₀.₇Hf₀.₃O₁.₆₅ and 4H-SiC(0001), with two interfaces", "formula": "Hf10Y24C120H24O68Si120", "method": "Quenched from the melt with the learned potential PET-MAD, and partly relaxed in r²SCAN with the channel's inner planes held. The barriers use this stack's line-up, HSE06 edges for the channel, and dielectric-dependent PBE0 edges for the vibrating glass. The channel is two mirrored halves, whose backs are capped with hydrogen and face each other across a gap.", "check_against_measurements": {"summary": "Barriers for holes were compared with 18 photoemission values from three groups, mostly of simple oxides on GaN. A change of insulator within one group's values was 0.63 eV off, against 1.03 eV for predicting no change, but among the metal oxides alone it was hardly better than predicting no change. Barriers for electrons failed the same check (1.6 eV off, no better than no change), and oxynitrides, the interface's own dipole and the other properties are unchecked.", "properties": {"barrier for holes": {"bar": "missed, with an error in a change of 0.63 eV, where 0.5 was allowed and predicting no change gives 1.03", "least_change_taken_as_resolved": "0.65 eV"}}, "failed": {"barrier for electrons": "an error in a change of 1.63 eV, against a bar of 0.50 and 1.60 for predicting no change"}}, "known_limit": "Against 12 measured cases on GaN and SiC, ten of this method's conduction edges were within about 0.8 eV, as often high as low. MgO's was about 3 eV too low, and that of an oxide of Al and Ti 1.5 eV too high. So a change in the barrier for electrons between insulators was no better than predicting none.", "caveats": ["By our own rule, a cell is partly crystallised if its cations' strongest Bragg peak is over half a perfect crystal's. Glassy ones have 0.15 to 0.4 of it, and some lie between.", "The hybrid's gaps of these glasses can miss those of real films by about 2 eV either way. Silica's is 9.9 eV against a measured 8.9 (Afanas'ev and Stesmans, 2000), and MgO's barriers on GaN are 2.3 eV for holes and 0.1 for electrons, against a measured 1.2 and 2.8 (Supardan and colleagues, 2019)."], "quench_ps": 13.8, "partly_crystallised": false, "strongest_bragg_peak_of_the_cations": 0.345, "barriers_ev": {"electrons": -0.192, "holes": 2.95}, "r2scan_gap_at_one_k_point_ev": 2.335, "largest_force_left_ev_angstrom": 0.079, "structure_from_learned_potential": {"lattice_angstrom": [[9.228, 5.328, 0.0], [-9.228, 5.328, 0.0], [0.0, 0.0, 44.862]], "sites_fractional": [["Si", 0.9976, 0.5022, 0.6108], ["Si", 0.1725, 0.8356, 0.6102], ["Si", 0.9992, 0.0066, 0.6114], ["Si", 0.1628, 0.3363, 0.6126], ["Si", 0.3337, 0.6681, 0.6126], ["Si", 0.3338, 0.1684, 0.6113], ["Si", 0.5013, 0.5013, 0.6114], ["Si", 0.6687, 0.8323, 0.6107], ["Si", 0.5028, 0.999, 0.6102], ["Si", 0.6666, 0.3346, 0.6116], ["Si", 0.8408, 0.6743, 0.611], ["Si", 0.832, 0.1678, 0.611], ["C", 0.1681, 0.6669, 0.5969], ["C", 0.3371, 0.0036, 0.5968], ["C", 0.1673, 0.1712, 0.5979], ["C", 0.3329, 0.5009, 0.5985], ["C", 0.5, 0.8314, 0.5969], ["C", 0.5001, 0.3344, 0.5972], ["C", 0.6692, 0.6661, 0.597], ["C", 0.833, 0.0016, 0.5966], ["C", 0.667, 0.1688, 0.597], ["C", 0.832, 0.5026, 0.5971], ["C", 0.005, 0.8405, 0.5973], ["C", 0.999, 0.3351, 0.5971], ["Si", 0.1672, 0.6665, 0.5549], ["Si", 0.334, 0.0008, 0.5548], ["Si", 0.1667, 0.1676, 0.5553], ["Si", 0.3329, 0.5001, 0.5555], ["Si", 0.4995, 0.8325, 0.5549], ["Si", 0.5001, 0.3335, 0.555], ["Si", 0.667, 0.6662, 0.5549], ["Si", 0.8333, 0.0003, 0.5548], ["Si", 0.6668, 0.1672, 0.5549], ["Si", 0.8327, 0.5003, 0.555], ["Si", 0.0007, 0.8347, 0.555], ["Si", 0.0, 0.3336, 0.555], ["C", 0.1667, 0.5, 0.5408], ["C", 0.3333, 0.8333, 0.5408], ["C", 0.1667, 1.0, 0.5408], ["C", 0.3333, 0.3333, 0.5408], ["C", 0.5, 0.6667, 0.5408], ["C", 0.5, 0.1667, 0.5408], ["C", 0.6667, 0.5, 0.5408], ["C", 0.8333, 0.8333, 0.5408], ["C", 0.6667, 1.0, 0.5408], ["C", 0.8333, 0.3333, 0.5408], ["C", 0.0, 0.6667, 0.5408], ["C", 0.0, 0.1667, 0.5408], ["Si", 0.1667, 0.5, 0.4986], ["Si", 0.3333, 0.8333, 0.4986], ["Si", 0.1667, 1.0, 0.4986], ["Si", 0.3333, 0.3333, 0.4986], ["Si", 0.5, 0.6667, 0.4986], ["Si", 0.5, 0.1667, 0.4986], ["Si", 0.6667, 0.5, 0.4986], ["Si", 0.8333, 0.8333, 0.4986], ["Si", 0.6667, 1.0, 0.4986], ["Si", 0.8333, 0.3333, 0.4986], ["Si", 0.0, 0.6667, 0.4986], ["Si", 0.0, 0.1667, 0.4986], ["C", 0.1667, 0.6667, 0.4845], ["C", 0.3333, 0.0, 0.4845], ["C", 0.1667, 0.1667, 0.4845], ["C", 0.3333, 0.5, 0.4845], ["C", 0.5, 0.8333, 0.4845], ["C", 0.5, 0.3333, 0.4845], ["C", 0.6667, 0.6667, 0.4845], ["C", 0.8333, 0.0, 0.4845], ["C", 0.6667, 0.1667, 0.4845], ["C", 0.8333, 0.5, 0.4845], ["C", 0.0, 0.8333, 0.4845], ["C", 0.0, 0.3333, 0.4845], ["Si", 0.1667, 0.6667, 0.4425], ["Si", 0.3333, 0.0, 0.4425], ["Si", 0.1667, 0.1667, 0.4425], ["Si", 0.3333, 0.5, 0.4425], ["Si", 0.5, 0.8333, 0.4425], ["Si", 0.5, 0.3333, 0.4425], ["Si", 0.6667, 0.6667, 0.4425], ["Si", 0.8333, 0.0, 0.4425], ["Si", 0.6667, 0.1667, 0.4425], ["Si", 0.8333, 0.5, 0.4425], ["Si", 0.0, 0.8333, 0.4425], ["Si", 0.0, 0.3333, 0.4425], ["C", 1.0, 0.5, 0.4286], ["C", 0.1667, 0.8333, 0.4286], ["C", 0.0, 0.0, 0.4286], ["C", 0.1667, 0.3333, 0.4286], ["C", 0.3333, 0.6667, 0.4286], ["C", 0.3333, 0.1667, 0.4286], ["C", 0.5, 0.5, 0.4286], ["C", 0.6667, 0.8333, 0.4286], ["C", 0.5, 1.0, 0.4286], ["C", 0.6667, 0.3333, 0.4286], ["C", 0.8333, 0.6667, 0.4286], ["C", 0.8333, 0.1667, 0.4286], ["Si", 1.0, 0.5, 0.3864], ["Si", 0.1667, 0.8333, 0.3864], ["Si", 0.0, 0.0, 0.3864], ["Si", 0.1667, 0.3333, 0.3864], ["Si", 0.3333, 0.6667, 0.3864], ["Si", 0.3333, 0.1667, 0.3864], ["Si", 0.5, 0.5, 0.3864], ["Si", 0.6667, 0.8333, 0.3864], ["Si", 0.5, 1.0, 0.3864], ["Si", 0.6667, 0.3333, 0.3864], ["Si", 0.8333, 0.6667, 0.3864], ["Si", 0.8333, 0.1667, 0.3864], ["C", 0.1667, 0.6667, 0.3723], ["C", 0.3333, 0.0, 0.3723], ["C", 0.1667, 0.1667, 0.3723], ["C", 0.3333, 0.5, 0.3723], ["C", 0.5, 0.8333, 0.3723], ["C", 0.5, 0.3333, 0.3723], ["C", 0.6667, 0.6667, 0.3723], ["C", 0.8333, 0.0, 0.3723], ["C", 0.6667, 0.1667, 0.3723], ["C", 0.8333, 0.5, 0.3723], ["C", 0.0, 0.8333, 0.3723], ["C", 0.0, 0.3333, 0.3723], ["H", 0.1667, 0.6667, 0.3484], ["H", 0.3333, 0.0, 0.3484], ["H", 0.1667, 0.1667, 0.3484], ["H", 0.3333, 0.5, 0.3484], ["H", 0.5, 0.8333, 0.3484], ["H", 0.5, 0.3333, 0.3484], ["H", 0.6667, 0.6667, 0.3484], ["H", 0.8333, 0.0, 0.3484], ["H", 0.6667, 0.1667, 0.3484], ["H", 0.8333, 0.5, 0.3484], ["H", 0.0, 0.8333, 0.3484], ["H", 0.0, 0.3333, 0.3484], ["Si", 0.0039, 0.5035, 0.0003], ["Si", 0.163, 0.8359, 0.9993], ["Si", 0.9979, 0.0037, 0.0012], ["Si", 0.1681, 0.3327, 0.9995], ["Si", 0.3357, 0.6688, 0.9987], ["Si", 0.3328, 0.1661, 0.0001], ["Si", 0.4991, 0.5009, 0.9993], ["Si", 0.6681, 0.8384, 0.0008], ["Si", 0.5043, 0.0042, 0.9994], ["Si", 0.6662, 0.3365, 0.9993], ["Si", 0.8348, 0.671, 0.9989], ["Si", 0.8377, 0.1765, 0.9998], ["C", 0.1695, 0.6711, 0.0131], ["C", 0.3337, 0.0002, 0.0133], ["C", 0.1682, 0.1677, 0.0142], ["C", 0.3344, 0.5022, 0.0135], ["C", 0.4996, 0.8352, 0.0138], ["C", 0.5001, 0.335, 0.0135], ["C", 0.667, 0.6683, 0.0131], ["C", 0.8326, 0.0059, 0.0145], ["C", 0.6681, 0.1722, 0.0137], ["C", 0.834, 0.5023, 0.0128], ["C", 0.9984, 0.8351, 0.0144], ["C", 0.0044, 0.3382, 0.0144], ["Si", 0.1676, 0.6676, 0.0557], ["Si", 0.3332, 0.9997, 0.0557], ["Si", 0.1671, 0.1669, 0.0561], ["Si", 0.3336, 0.5006, 0.0557], ["Si", 0.4995, 0.8334, 0.0559], ["Si", 0.5001, 0.3336, 0.0559], ["Si", 0.6668, 0.6668, 0.0557], ["Si", 0.8331, 0.0012, 0.0562], ["Si", 0.6668, 0.1678, 0.0559], ["Si", 0.8332, 0.5002, 0.0557], ["Si", 0.9996, 0.8333, 0.0561], ["Si", 0.0009, 0.3341, 0.0561], ["C", 0.1667, 0.5, 0.07], ["C", 0.3333, 0.8333, 0.07], ["C", 0.1667, 1.0, 0.07], ["C", 0.3333, 0.3333, 0.07], ["C", 0.5, 0.6667, 0.07], ["C", 0.5, 0.1667, 0.07], ["C", 0.6667, 0.5, 0.07], ["C", 0.8333, 0.8333, 0.07], ["C", 0.6667, 1.0, 0.07], ["C", 0.8333, 0.3333, 0.07], ["C", 0.0, 0.6667, 0.07], ["C", 0.0, 0.1667, 0.07], ["Si", 0.1667, 0.5, 0.1122], ["Si", 0.3333, 0.8333, 0.1122], ["Si", 0.1667, 1.0, 0.1122], ["Si", 0.3333, 0.3333, 0.1122], ["Si", 0.5, 0.6667, 0.1122], ["Si", 0.5, 0.1667, 0.1122], ["Si", 0.6667, 0.5, 0.1122], ["Si", 0.8333, 0.8333, 0.1122], ["Si", 0.6667, 1.0, 0.1122], ["Si", 0.8333, 0.3333, 0.1122], ["Si", 0.0, 0.6667, 0.1122], ["Si", 0.0, 0.1667, 0.1122], ["C", 0.1667, 0.6667, 0.1263], ["C", 0.3333, 0.0, 0.1263], ["C", 0.1667, 0.1667, 0.1263], ["C", 0.3333, 0.5, 0.1263], ["C", 0.5, 0.8333, 0.1263], ["C", 0.5, 0.3333, 0.1263], ["C", 0.6667, 0.6667, 0.1263], ["C", 0.8333, 0.0, 0.1263], ["C", 0.6667, 0.1667, 0.1263], ["C", 0.8333, 0.5, 0.1263], ["C", 0.0, 0.8333, 0.1263], ["C", 0.0, 0.3333, 0.1263], ["Si", 0.1667, 0.6667, 0.1684], ["Si", 0.3333, 0.0, 0.1684], ["Si", 0.1667, 0.1667, 0.1684], ["Si", 0.3333, 0.5, 0.1684], ["Si", 0.5, 0.8333, 0.1684], ["Si", 0.5, 0.3333, 0.1684], ["Si", 0.6667, 0.6667, 0.1684], ["Si", 0.8333, 0.0, 0.1684], ["Si", 0.6667, 0.1667, 0.1684], ["Si", 0.8333, 0.5, 0.1684], ["Si", 0.0, 0.8333, 0.1684], ["Si", 0.0, 0.3333, 0.1684], ["C", 1.0, 0.5, 0.1823], ["C", 0.1667, 0.8333, 0.1823], ["C", 0.0, 0.0, 0.1823], ["C", 0.1667, 0.3333, 0.1823], ["C", 0.3333, 0.6667, 0.1823], ["C", 0.3333, 0.1667, 0.1823], ["C", 0.5, 0.5, 0.1823], ["C", 0.6667, 0.8333, 0.1823], ["C", 0.5, 1.0, 0.1823], ["C", 0.6667, 0.3333, 0.1823], ["C", 0.8333, 0.6667, 0.1823], ["C", 0.8333, 0.1667, 0.1823], ["Si", 1.0, 0.5, 0.2245], ["Si", 0.1667, 0.8333, 0.2245], ["Si", 0.0, 0.0, 0.2245], ["Si", 0.1667, 0.3333, 0.2245], ["Si", 0.3333, 0.6667, 0.2245], ["Si", 0.3333, 0.1667, 0.2245], ["Si", 0.5, 0.5, 0.2245], ["Si", 0.6667, 0.8333, 0.2245], ["Si", 0.5, 1.0, 0.2245], ["Si", 0.6667, 0.3333, 0.2245], ["Si", 0.8333, 0.6667, 0.2245], ["Si", 0.8333, 0.1667, 0.2245], ["C", 0.1667, 0.6667, 0.2386], ["C", 0.3333, 0.0, 0.2386], ["C", 0.1667, 0.1667, 0.2386], ["C", 0.3333, 0.5, 0.2386], ["C", 0.5, 0.8333, 0.2386], ["C", 0.5, 0.3333, 0.2386], ["C", 0.6667, 0.6667, 0.2386], ["C", 0.8333, 0.0, 0.2386], ["C", 0.6667, 0.1667, 0.2386], ["C", 0.8333, 0.5, 0.2386], ["C", 0.0, 0.8333, 0.2386], ["C", 0.0, 0.3333, 0.2386], ["H", 0.1667, 0.6667, 0.2624], ["H", 0.3333, 0.0, 0.2624], ["H", 0.1667, 0.1667, 0.2624], ["H", 0.3333, 0.5, 0.2624], ["H", 0.5, 0.8333, 0.2624], ["H", 0.5, 0.3333, 0.2624], ["H", 0.6667, 0.6667, 0.2624], ["H", 0.8333, 0.0, 0.2624], ["H", 0.6667, 0.1667, 0.2624], ["H", 0.8333, 0.5, 0.2624], ["H", 0.0, 0.8333, 0.2624], ["H", 0.0, 0.3333, 0.2624], ["Hf", 0.5415, 0.7276, 0.8101], ["O", 0.0859, 0.7152, 0.7054], ["O", 0.7593, 0.1064, 0.8826], ["Y", 0.0109, 0.8761, 0.8057], ["O", 0.8438, 0.6752, 0.962], ["O", 0.1215, 0.1655, 0.7043], ["Y", 0.7575, 0.4324, 0.8099], ["Y", 0.5304, 0.8374, 0.677], ["O", 0.1598, 0.0113, 0.913], ["Y", 0.4883, 0.1396, 0.6779], ["O", 0.6607, 0.3488, 0.9607], ["O", 0.2547, 0.0097, 0.7034], ["O", 0.4963, 0.493, 0.9622], ["O", 0.2805, 0.8742, 0.8827], ["O", 0.3952, 0.4916, 0.716], ["O", 0.8306, 0.0871, 0.762], ["O", 0.9827, 0.8988, 0.754], ["O", 0.9586, 0.7011, 0.9076], ["O", 0.5501, 0.661, 0.7655], ["O", 0.7869, 0.9714, 0.7014], ["Y", 0.1614, 0.4748, 0.9343], ["O", 0.5788, 0.9432, 0.8213], ["O", 0.659, 0.3333, 0.6485], ["O", 0.3382, 0.6606, 0.9613], ["O", 0.5992, 0.7132, 0.855], ["Hf", 0.1434, 0.6384, 0.7991], ["Y", 0.1347, 0.5541, 0.6807], ["Y", 0.923, 0.3264, 0.8601], ["O", 0.0018, 0.8853, 0.8542], ["Y", 0.5268, 0.6841, 0.9316], ["O", 0.7492, 0.6498, 0.7206], ["Y", 0.817, 0.9151, 0.866], ["O", 0.5165, 0.0112, 0.9632], ["O", 0.5213, 0.3357, 0.7024], ["Hf", 0.7878, 0.0711, 0.8053], ["O", 0.5, 0.9813, 0.7074], ["Hf", 0.3504, 0.3076, 0.8087], ["O", 0.5459, 0.4774, 0.9039], ["Hf", 0.9807, 0.8697, 0.9338], ["O", 0.8142, 0.8834, 0.9129], ["O", 0.0982, 0.5316, 0.8369], ["Hf", 0.332, 0.5617, 0.7505], ["O", 0.3334, 0.6682, 0.65], ["Hf", 0.489, 0.3143, 0.9357], ["O", 0.1843, 0.8379, 0.6462], ["Y", 0.2408, 0.0566, 0.868], ["Y", 0.9018, 0.3144, 0.7491], ["O", 0.5163, 0.8774, 0.9114], ["O", 0.8419, 0.1956, 0.964], ["O", 0.4396, 0.1105, 0.8391], ["O", 0.3354, 0.1711, 0.6482], ["Hf", 0.9448, 0.1459, 0.6803], ["Y", 0.3348, 0.9459, 0.9316], ["O", 0.9995, 0.455, 0.9013], ["Y", 0.5654, 0.4503, 0.7447], ["O", 0.8217, 0.4583, 0.8552], ["O", 0.987, 0.0016, 0.9654], ["Hf", 0.3026, 0.8789, 0.727], ["Y", 0.1995, 0.1082, 0.7453], ["O", 0.0115, 0.5098, 0.9636], ["O", 0.3623, 0.7213, 0.7898], ["O", 0.1766, 0.7916, 0.7644], ["O", 0.3033, 0.3482, 0.7664], ["O", 0.1162, 0.4909, 0.7646], ["O", 0.3802, 0.0611, 0.7556], ["O", 0.664, 0.8408, 0.9644], ["Y", 0.0607, 0.8809, 0.6744], ["O", 0.833, 0.1652, 0.6472], ["O", 0.9913, 0.5062, 0.6466], ["O", 0.1683, 0.3286, 0.9636], ["O", 0.2103, 0.0919, 0.7999], ["O", 0.3443, 0.1673, 0.9631], ["O", 0.7665, 0.8566, 0.8023], ["O", 0.9318, 0.1175, 0.8362], ["O", 0.9796, 0.3315, 0.7038], ["Y", 0.7264, 0.0297, 0.9329], ["O", 0.7824, 0.4326, 0.7526], ["Y", 0.0618, 0.6869, 0.8675], ["O", 0.1845, 0.8206, 0.8237], ["O", 0.5086, 0.9922, 0.6466], ["Y", 0.5235, 0.009, 0.8714], ["O", 0.3285, 0.6968, 0.719], ["O", 0.8215, 0.2726, 0.8048], ["O", 0.859, 0.691, 0.6479], ["Hf", 0.4392, 0.5034, 0.8695], ["Y", 0.9457, 0.6668, 0.7441], ["O", 0.9985, 0.0198, 0.6485], ["Y", 0.7685, 0.8636, 0.7433], ["O", 0.4051, 0.5168, 0.8218], ["Y", 0.8609, 0.5063, 0.9316], ["O", 0.3331, 0.5472, 0.8985], ["O", 0.5023, 0.4961, 0.6485], ["O", 0.1531, 0.3378, 0.6501], ["O", 0.5443, 0.3741, 0.7937], ["O", 0.4743, 0.1616, 0.9069], ["Y", 0.3181, 0.332, 0.6793], ["O", 0.6692, 0.8227, 0.6464], ["Y", 0.3788, 0.9806, 0.7998], ["Y", 0.6883, 0.5254, 0.6742], ["O", 0.1502, 0.8411, 0.9626], ["O", 0.9383, 0.6403, 0.7958], ["O", 0.3193, 0.2944, 0.8553]]}, "structure_after_r2scan": {"lattice_angstrom": [[9.228, 5.328, 0.0], [-9.228, 5.328, 0.0], [0.0, 0.0, 44.862]], "sites_fractional": [["Si", 0.9963, 0.5, 0.6108], ["Si", 0.1711, 0.8339, 0.6101], ["Si", 0.9984, 0.0038, 0.6112], ["Si", 0.1622, 0.3342, 0.6123], ["Si", 0.3321, 0.6658, 0.6122], ["Si", 0.3326, 0.166, 0.6109], ["Si", 0.5002, 0.499, 0.6113], ["Si", 0.6679, 0.8307, 0.6106], ["Si", 0.5017, 0.9967, 0.6098], ["Si", 0.6651, 0.3313, 0.6113], ["Si", 0.8386, 0.6713, 0.6108], ["Si", 0.8315, 0.1656, 0.6109], ["C", 0.1665, 0.6652, 0.597], ["C", 0.3359, 0.0014, 0.5967], ["C", 0.1663, 0.169, 0.5979], ["C", 0.3323, 0.4991, 0.5984], ["C", 0.4992, 0.8297, 0.5968], ["C", 0.4991, 0.3326, 0.5971], ["C", 0.6679, 0.6645, 0.5971], ["C", 0.8325, 0.9999, 0.5967], ["C", 0.6665, 0.1665, 0.597], ["C", 0.831, 0.5003, 0.5972], ["C", 0.0034, 0.838, 0.5974], ["C", 0.9982, 0.3334, 0.5972], ["Si", 0.167, 0.6662, 0.5549], ["Si", 0.3339, 0.0004, 0.5547], ["Si", 0.1665, 0.1673, 0.5552], ["Si", 0.3329, 0.4997, 0.5554], ["Si", 0.4994, 0.8321, 0.5548], ["Si", 0.4999, 0.3332, 0.555], ["Si", 0.6668, 0.6658, 0.5549], ["Si", 0.8332, 0.9999, 0.5548], ["Si", 0.6667, 0.1668, 0.5548], ["Si", 0.8324, 0.4998, 0.555], ["Si", 0.0005, 0.8343, 0.5549], ["Si", 0.9999, 0.3332, 0.555], ["C", 0.1667, 0.5, 0.5408], ["C", 0.3333, 0.8333, 0.5408], ["C", 0.1667, 1.0, 0.5408], ["C", 0.3333, 0.3333, 0.5408], ["C", 0.5, 0.6667, 0.5408], ["C", 0.5, 0.1667, 0.5408], ["C", 0.6667, 0.5, 0.5408], ["C", 0.8333, 0.8333, 0.5408], ["C", 0.6667, 1.0, 0.5408], ["C", 0.8333, 0.3333, 0.5408], ["C", 0.0, 0.6667, 0.5408], ["C", 0.0, 0.1667, 0.5408], ["Si", 0.1667, 0.5, 0.4986], ["Si", 0.3333, 0.8333, 0.4986], ["Si", 0.1667, 1.0, 0.4986], ["Si", 0.3333, 0.3333, 0.4986], ["Si", 0.5, 0.6667, 0.4986], ["Si", 0.5, 0.1667, 0.4986], ["Si", 0.6667, 0.5, 0.4986], ["Si", 0.8333, 0.8333, 0.4986], ["Si", 0.6667, 1.0, 0.4986], ["Si", 0.8333, 0.3333, 0.4986], ["Si", 0.0, 0.6667, 0.4986], ["Si", 0.0, 0.1667, 0.4986], ["C", 0.1667, 0.6667, 0.4845], ["C", 0.3333, 0.0, 0.4845], ["C", 0.1667, 0.1667, 0.4845], ["C", 0.3333, 0.5, 0.4845], ["C", 0.5, 0.8333, 0.4845], ["C", 0.5, 0.3333, 0.4845], ["C", 0.6667, 0.6667, 0.4845], ["C", 0.8333, 0.0, 0.4845], ["C", 0.6667, 0.1667, 0.4845], ["C", 0.8333, 0.5, 0.4845], ["C", 0.0, 0.8333, 0.4845], ["C", 0.0, 0.3333, 0.4845], ["Si", 0.1667, 0.6667, 0.4425], ["Si", 0.3333, 0.0, 0.4425], ["Si", 0.1667, 0.1667, 0.4425], ["Si", 0.3333, 0.5, 0.4425], ["Si", 0.5, 0.8333, 0.4425], ["Si", 0.5, 0.3333, 0.4425], ["Si", 0.6667, 0.6667, 0.4425], ["Si", 0.8333, 0.0, 0.4425], ["Si", 0.6667, 0.1667, 0.4425], ["Si", 0.8333, 0.5, 0.4425], ["Si", 0.0, 0.8333, 0.4425], ["Si", 0.0, 0.3333, 0.4425], ["C", 1.0, 0.5, 0.4286], ["C", 0.1667, 0.8333, 0.4286], ["C", 0.0, 0.0, 0.4286], ["C", 0.1667, 0.3333, 0.4286], ["C", 0.3333, 0.6667, 0.4286], ["C", 0.3333, 0.1667, 0.4286], ["C", 0.5, 0.5, 0.4286], ["C", 0.6667, 0.8333, 0.4286], ["C", 0.5, 1.0, 0.4286], ["C", 0.6667, 0.3333, 0.4286], ["C", 0.8333, 0.6667, 0.4286], ["C", 0.8333, 0.1667, 0.4286], ["Si", 1.0, 0.5, 0.3864], ["Si", 0.1667, 0.8333, 0.3864], ["Si", 0.0, 0.0, 0.3864], ["Si", 0.1667, 0.3333, 0.3864], ["Si", 0.3333, 0.6667, 0.3864], ["Si", 0.3333, 0.1667, 0.3864], ["Si", 0.5, 0.5, 0.3864], ["Si", 0.6667, 0.8333, 0.3864], ["Si", 0.5, 1.0, 0.3864], ["Si", 0.6667, 0.3333, 0.3864], ["Si", 0.8333, 0.6667, 0.3864], ["Si", 0.8333, 0.1667, 0.3864], ["C", 0.1667, 0.6667, 0.3723], ["C", 0.3333, 0.0, 0.3723], ["C", 0.1667, 0.1667, 0.3723], ["C", 0.3333, 0.5, 0.3723], ["C", 0.5, 0.8333, 0.3723], ["C", 0.5, 0.3333, 0.3723], ["C", 0.6667, 0.6667, 0.3723], ["C", 0.8333, 0.0, 0.3723], ["C", 0.6667, 0.1667, 0.3723], ["C", 0.8333, 0.5, 0.3723], ["C", 0.0, 0.8333, 0.3723], ["C", 0.0, 0.3333, 0.3723], ["H", 0.1667, 0.6667, 0.3484], ["H", 0.3333, 0.0, 0.3484], ["H", 0.1667, 0.1667, 0.3484], ["H", 0.3333, 0.5, 0.3484], ["H", 0.5, 0.8333, 0.3484], ["H", 0.5, 0.3333, 0.3484], ["H", 0.6667, 0.6667, 0.3484], ["H", 0.8333, 0.0, 0.3484], ["H", 0.6667, 0.1667, 0.3484], ["H", 0.8333, 0.5, 0.3484], ["H", 0.0, 0.8333, 0.3484], ["H", 0.0, 0.3333, 0.3484], ["Si", 0.0027, 0.5011, 0.0005], ["Si", 0.1621, 0.8337, 0.9994], ["Si", 0.9965, 0.0013, 0.001], ["Si", 0.1669, 0.3307, 0.9997], ["Si", 0.3344, 0.6665, 0.9988], ["Si", 0.3312, 0.1635, 0.0002], ["Si", 0.4978, 0.4979, 0.9994], ["Si", 0.6664, 0.835, 0.0008], ["Si", 0.5033, 0.0016, 0.9996], ["Si", 0.665, 0.3337, 0.9996], ["Si", 0.834, 0.6685, 0.9992], ["Si", 0.8361, 0.1738, 0.9998], ["C", 0.1683, 0.6691, 0.0131], ["C", 0.333, 0.9982, 0.0133], ["C", 0.1667, 0.1655, 0.0141], ["C", 0.3336, 0.5002, 0.0134], ["C", 0.4987, 0.833, 0.0138], ["C", 0.4989, 0.3326, 0.0135], ["C", 0.6659, 0.6657, 0.0131], ["C", 0.8315, 0.0033, 0.0143], ["C", 0.6671, 0.1698, 0.0137], ["C", 0.8331, 0.5002, 0.0128], ["C", 0.9978, 0.8336, 0.0143], ["C", 0.003, 0.3359, 0.0143], ["Si", 0.1675, 0.6673, 0.0557], ["Si", 0.333, 0.9993, 0.0557], ["Si", 0.1667, 0.1664, 0.0561], ["Si", 0.3334, 0.5002, 0.0557], ["Si", 0.4992, 0.8329, 0.0559], ["Si", 0.4997, 0.3331, 0.056], ["Si", 0.6665, 0.6663, 0.0557], ["Si", 0.8328, 0.0007, 0.0561], ["Si", 0.6667, 0.1673, 0.0559], ["Si", 0.833, 0.4997, 0.0557], ["Si", 0.9995, 0.8331, 0.0561], ["Si", 0.0006, 0.3336, 0.0561], ["C", 0.1667, 0.5, 0.07], ["C", 0.3333, 0.8333, 0.07], ["C", 0.1667, 1.0, 0.07], ["C", 0.3333, 0.3333, 0.07], ["C", 0.5, 0.6667, 0.07], ["C", 0.5, 0.1667, 0.07], ["C", 0.6667, 0.5, 0.07], ["C", 0.8333, 0.8333, 0.07], ["C", 0.6667, 1.0, 0.07], ["C", 0.8333, 0.3333, 0.07], ["C", 0.0, 0.6667, 0.07], ["C", 0.0, 0.1667, 0.07], ["Si", 0.1667, 0.5, 0.1122], ["Si", 0.3333, 0.8333, 0.1122], ["Si", 0.1667, 1.0, 0.1122], ["Si", 0.3333, 0.3333, 0.1122], ["Si", 0.5, 0.6667, 0.1122], ["Si", 0.5, 0.1667, 0.1122], ["Si", 0.6667, 0.5, 0.1122], ["Si", 0.8333, 0.8333, 0.1122], ["Si", 0.6667, 1.0, 0.1122], ["Si", 0.8333, 0.3333, 0.1122], ["Si", 0.0, 0.6667, 0.1122], ["Si", 0.0, 0.1667, 0.1122], ["C", 0.1667, 0.6667, 0.1263], ["C", 0.3333, 0.0, 0.1263], ["C", 0.1667, 0.1667, 0.1263], ["C", 0.3333, 0.5, 0.1263], ["C", 0.5, 0.8333, 0.1263], ["C", 0.5, 0.3333, 0.1263], ["C", 0.6667, 0.6667, 0.1263], ["C", 0.8333, 0.0, 0.1263], ["C", 0.6667, 0.1667, 0.1263], ["C", 0.8333, 0.5, 0.1263], ["C", 0.0, 0.8333, 0.1263], ["C", 0.0, 0.3333, 0.1263], ["Si", 0.1667, 0.6667, 0.1684], ["Si", 0.3333, 0.0, 0.1684], ["Si", 0.1667, 0.1667, 0.1684], ["Si", 0.3333, 0.5, 0.1684], ["Si", 0.5, 0.8333, 0.1684], ["Si", 0.5, 0.3333, 0.1684], ["Si", 0.6667, 0.6667, 0.1684], ["Si", 0.8333, 0.0, 0.1684], ["Si", 0.6667, 0.1667, 0.1684], ["Si", 0.8333, 0.5, 0.1684], ["Si", 0.0, 0.8333, 0.1684], ["Si", 0.0, 0.3333, 0.1684], ["C", 1.0, 0.5, 0.1823], ["C", 0.1667, 0.8333, 0.1823], ["C", 0.0, 0.0, 0.1823], ["C", 0.1667, 0.3333, 0.1823], ["C", 0.3333, 0.6667, 0.1823], ["C", 0.3333, 0.1667, 0.1823], ["C", 0.5, 0.5, 0.1823], ["C", 0.6667, 0.8333, 0.1823], ["C", 0.5, 1.0, 0.1823], ["C", 0.6667, 0.3333, 0.1823], ["C", 0.8333, 0.6667, 0.1823], ["C", 0.8333, 0.1667, 0.1823], ["Si", 1.0, 0.5, 0.2245], ["Si", 0.1667, 0.8333, 0.2245], ["Si", 0.0, 0.0, 0.2245], ["Si", 0.1667, 0.3333, 0.2245], ["Si", 0.3333, 0.6667, 0.2245], ["Si", 0.3333, 0.1667, 0.2245], ["Si", 0.5, 0.5, 0.2245], ["Si", 0.6667, 0.8333, 0.2245], ["Si", 0.5, 1.0, 0.2245], ["Si", 0.6667, 0.3333, 0.2245], ["Si", 0.8333, 0.6667, 0.2245], ["Si", 0.8333, 0.1667, 0.2245], ["C", 0.1667, 0.6667, 0.2386], ["C", 0.3333, 0.0, 0.2386], ["C", 0.1667, 0.1667, 0.2386], ["C", 0.3333, 0.5, 0.2386], ["C", 0.5, 0.8333, 0.2386], ["C", 0.5, 0.3333, 0.2386], ["C", 0.6667, 0.6667, 0.2386], ["C", 0.8333, 0.0, 0.2386], ["C", 0.6667, 0.1667, 0.2386], ["C", 0.8333, 0.5, 0.2386], ["C", 0.0, 0.8333, 0.2386], ["C", 0.0, 0.3333, 0.2386], ["H", 0.1667, 0.6667, 0.2624], ["H", 0.3333, 0.0, 0.2624], ["H", 0.1667, 0.1667, 0.2624], ["H", 0.3333, 0.5, 0.2624], ["H", 0.5, 0.8333, 0.2624], ["H", 0.5, 0.3333, 0.2624], ["H", 0.6667, 0.6667, 0.2624], ["H", 0.8333, 0.0, 0.2624], ["H", 0.6667, 0.1667, 0.2624], ["H", 0.8333, 0.5, 0.2624], ["H", 0.0, 0.8333, 0.2624], ["H", 0.0, 0.3333, 0.2624], ["Hf", 0.5399, 0.7168, 0.8104], ["O", 0.0822, 0.7033, 0.7051], ["O", 0.7565, 0.0983, 0.8832], ["Y", 0.0079, 0.862, 0.8053], ["O", 0.8436, 0.671, 0.9622], ["O", 0.1186, 0.1578, 0.7042], ["Y", 0.7526, 0.417, 0.8092], ["Y", 0.5252, 0.8297, 0.6762], ["O", 0.158, 0.0047, 0.9128], ["Y", 0.4828, 0.1311, 0.6771], ["O", 0.6584, 0.3436, 0.961], ["O", 0.2474, 0.9984, 0.7036], ["O", 0.4947, 0.4873, 0.9621], ["O", 0.2763, 0.863, 0.8831], ["O", 0.3901, 0.4796, 0.7163], ["O", 0.8344, 0.0753, 0.7626], ["O", 0.9796, 0.8851, 0.7533], ["O", 0.955, 0.6939, 0.9074], ["O", 0.5462, 0.6498, 0.7656], ["O", 0.7853, 0.9633, 0.7016], ["Y", 0.1596, 0.4719, 0.9349], ["O", 0.5778, 0.9327, 0.8209], ["O", 0.6558, 0.3267, 0.6483], ["O", 0.3359, 0.6587, 0.9613], ["O", 0.5947, 0.703, 0.8555], ["Hf", 0.1396, 0.6252, 0.7992], ["Y", 0.1322, 0.5422, 0.6801], ["Y", 0.9204, 0.3164, 0.8604], ["O", 0.9976, 0.8727, 0.8537], ["Y", 0.5241, 0.6755, 0.9319], ["O", 0.7453, 0.6376, 0.7211], ["Y", 0.813, 0.9024, 0.8666], ["O", 0.5153, 0.0063, 0.9633], ["O", 0.5171, 0.3261, 0.7023], ["Hf", 0.7879, 0.0583, 0.8058], ["O", 0.4959, 0.974, 0.7071], ["Hf", 0.3446, 0.2953, 0.8087], ["O", 0.5472, 0.469, 0.9037], ["Hf", 0.9804, 0.8633, 0.9344], ["O", 0.8122, 0.8753, 0.9131], ["O", 0.0963, 0.5178, 0.8368], ["Hf", 0.3285, 0.5516, 0.7506], ["O", 0.3302, 0.6638, 0.6496], ["Hf", 0.4863, 0.3066, 0.9362], ["O", 0.1821, 0.8375, 0.6462], ["Y", 0.2347, 0.0434, 0.8679], ["Y", 0.8968, 0.2992, 0.7487], ["O", 0.5127, 0.8685, 0.9116], ["O", 0.8396, 0.1909, 0.9638], ["O", 0.4343, 0.097, 0.8392], ["O", 0.3329, 0.1663, 0.6479], ["Hf", 0.9415, 0.1361, 0.6798], ["Y", 0.3345, 0.9372, 0.9321], ["O", 0.9971, 0.4499, 0.9011], ["Y", 0.561, 0.4387, 0.7445], ["O", 0.8205, 0.4478, 0.8542], ["O", 0.9847, 0.9971, 0.9651], ["Hf", 0.2993, 0.8702, 0.7267], ["Y", 0.194, 0.0969, 0.7449], ["O", 0.01, 0.5067, 0.9636], ["O", 0.3579, 0.7075, 0.7909], ["O", 0.175, 0.7818, 0.7646], ["O", 0.2962, 0.3373, 0.7669], ["O", 0.1097, 0.4807, 0.764], ["O", 0.3776, 0.0501, 0.7555], ["O", 0.6608, 0.8337, 0.9644], ["Y", 0.0521, 0.8686, 0.6744], ["O", 0.8322, 0.1605, 0.6472], ["O", 0.9891, 0.5026, 0.6468], ["O", 0.1685, 0.3266, 0.9636], ["O", 0.2062, 0.0787, 0.7994], ["O", 0.3414, 0.162, 0.9632], ["O", 0.7648, 0.8424, 0.8025], ["O", 0.9297, 0.1072, 0.8371], ["O", 0.9747, 0.321, 0.7035], ["Y", 0.7236, 0.0219, 0.9336], ["O", 0.7781, 0.4185, 0.7523], ["Y", 0.0587, 0.674, 0.868], ["O", 0.1797, 0.8065, 0.8238], ["O", 0.5065, 0.9874, 0.6464], ["Y", 0.5208, 0.0022, 0.8723], ["O", 0.3271, 0.6879, 0.7193], ["O", 0.817, 0.2576, 0.8047], ["O", 0.8538, 0.6845, 0.6479], ["Hf", 0.4369, 0.4913, 0.8698], ["Y", 0.9437, 0.6529, 0.7439], ["O", 0.9978, 0.0142, 0.6486], ["Y", 0.7661, 0.8517, 0.7428], ["O", 0.4062, 0.5055, 0.8218], ["Y", 0.8572, 0.5004, 0.9322], ["O", 0.3306, 0.5342, 0.8989], ["O", 0.5012, 0.4923, 0.6487], ["O", 0.1528, 0.3352, 0.65], ["O", 0.538, 0.3586, 0.7936], ["O", 0.4746, 0.1531, 0.9076], ["Y", 0.3152, 0.3242, 0.6787], ["O", 0.6686, 0.8215, 0.6464], ["Y", 0.3744, 0.9677, 0.7998], ["Y", 0.6857, 0.5159, 0.6738], ["O", 0.1491, 0.837, 0.9627], ["O", 0.9343, 0.6263, 0.7953], ["O", 0.3148, 0.2819, 0.8553]]}, "definitions": "The barrier for holes is the channel's valence edge less the insulator's, and that for electrons is the insulator's conduction edge less the channel's. By our own rule, the glass's valence edge passes over one filled level for every 20 anions, which in oxides usually puts it 0.2 to 0.7 eV under the highest, and with nitrogen can put it further. Its conduction edge passes over up to as many empty levels that are spread over fewer than ten atoms.", "run_times": ["r²SCAN and HSE06 on the channel's crystal (8 atoms): 8 s on 16 vCPUs (Intel Xeon).", "melt, quench and vibrations of the glass with PET-MAD, 6 runs (98 atoms): 1,055 to 2,148 s each on 4 vCPUs (AMD EPYC, Intel Xeon).", "r²SCAN relaxation of the glass in the DFT code, 6 runs (98 atoms): 150 to 453 s each on 16 vCPUs (AMD EPYC, Intel Xeon).", "levels of the glass in the DFT code, once with HSE06 and twice with dielectric-dependent PBE0, 6 runs (98 atoms): 297 to 705 s each on 16 vCPUs (AMD EPYC, Intel Xeon).", "melt and quench of the insulator on the channel with PET-MAD, 10 runs (270 atoms): 966 to 1,802 s each on 16 vCPUs (AMD EPYC, Intel Xeon).", "r²SCAN relaxation of the stack in the DFT code, 10 runs (366 atoms): 234 to 799 s each on 16 vCPUs (AMD EPYC, Intel Xeon)."]}